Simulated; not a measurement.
{"formula": "Sr2Mg5Zn4", "space_group": "C2/m", "property": "Bader charges", "method": {"name": "r²SCAN, with Bader's analysis of the density", "program": "our DFT code", "known_error": "In our tests on over 100 crystals, our DFT code's and VASP's mean charges of an element differed by 0.01 e in the median, and by about 0.3 e at most, in perchlorates, where our DFT code's match a calculation with all the electrons."}, "notes": ["Sites are numbered by element in the order of the structure's list, and are given only where an element's atoms differ by 0.05 e or more.", "A Bader charge is not an oxidation state: in a salt it's usually smaller, and in an alloy it also counts how the atoms share the space.", "Our own script averages the atoms' charges, and gives any maximum of the density on a bond between two like atoms of a non-metal or metalloid to those atoms.", "Electrons between the atoms, as in an electride, count as an atom's unless the density has a maximum there."], "structure": {"cell": {"a": 13.542, "b": 6.194, "c": 8.6, "beta": 130.29}, "sites": [["Sr", "4i", 0.2857, 0, 0.7293], ["Mg", "2a", 0, 0, 0], ["Mg", "8j", 0.0414, 0.2526, 0.7242], ["Zn", "4i", 0.2243, 0, 0.0497], ["Zn", "4i", 0.3449, 0, 0.4143]], "relaxed_in": "r²SCAN", "starting_structure": "a calculated one from the Alexandria database"}, "values": {"mean_charges_e": {"Sr": 1.33, "Mg": 1.05, "Zn": -1.98}, "charges_of_unlike_sites_e": {"Mg1": 0.78, "Mg2": 1.12, "Zn1": -2.18, "Zn2": -1.79}, "mean_basin_volumes_Å3": {"Sr": 22.9, "Mg": 14.1, "Zn": 39.7}}, "ground_state": {"method": "r²SCAN", "program": "our DFT code", "energy_above_hull_meV_per_atom": 65, "magnetic_order": "none"}, "run_times": {"this_property": ["Our DFT code, r²SCAN single point with Bader charges (11 atoms, 320 k-points): 16 s on 16 vCPUs (AMD EPYC)."]}}